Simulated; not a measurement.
{"formula": "C7H7NO4S", "space_group": "P2_1/c", "property": "orbital make-up of the electronic states", "method": {"name": "r²SCAN+rVV10, with Löwdin's projections of the states", "program": "our DFT code", "known_error": "In our tests on 61 crystals, our DFT code and VASP agreed within 0.05 eV on a centre and 1 point on a share nine times in ten, but another choice of orbitals often changes a share by 10 to 60% of itself, and typically moves a centre by 0.1 eV, or by 0.3 for an early metal's d and 0.7 for a metal's p."}, "notes": ["Our DFT code projects the states on free atoms' orbitals, made orthogonal by Löwdin's method, and our own script averages over energy, so counts and shares are approximate.", "A shell's centre is the mean energy of the middle 80% of its filled states, over all its element's atoms, and its marks are the means around their 10% and 90% points. Its count includes its share of the bonds, so a formally empty shell has one too.", "Energies are from the valence-band top, and states are counted down to −12 eV. A shell may have gaps between its marks, so its centre is a mean and needn't be a level. Weight in a distant band can pull a mark far out, and the centre too.", "The shares of the highest filled and the lowest empty state are means over any states that are degenerate with them. Those within 0.3 eV can differ, since a flatter band nearby can outweigh that state.", "The rest of the states lies in shells that aren't named, such as most elements' outer s, or in no orbital, as between the atoms.", "The remaining notes are on the crystal's structure and ground state.", "In a crystal of molecules, the gap in r²SCAN+rVV10 was typically 35 to 45% narrower than by G₀W₀ in our tests."], "caution": "Some of these results are doubtful; see the notes after them.", "values": {"filled_shells": {"C 2p": {"electrons_per_atom": 2.9, "centre_eV": -4.1, "lower_mark_eV": -8.9, "upper_mark_eV": -0.5}, "H 1s": {"electrons_per_atom": 0.7, "centre_eV": -5.01, "lower_mark_eV": -9.4, "upper_mark_eV": -2.5}, "O 2p": {"electrons_per_atom": 4.6, "centre_eV": -2.48, "lower_mark_eV": -7.1, "upper_mark_eV": -0.5}, "N 2p": {"electrons_per_atom": 2.0, "centre_eV": -7.22, "lower_mark_eV": -9.7, "upper_mark_eV": -5.7}, "S 3p": {"electrons_per_atom": 1.8, "centre_eV": -6.09, "lower_mark_eV": -10.6, "upper_mark_eV": -3.7}}, "shares_within_0.3_eV_of_the_valence_band_top_percent": {"C 2p": 83, "O 2p": 15, "the rest": 1}, "shares_within_0.3_eV_of_the_conduction_band_bottom_percent": {"O 2p": 40, "C 2p": 32, "N 2p": 23, "H 1s": 1, "S 3p": 1, "the rest": 3}, "shares_of_the_highest_filled_state_percent": {"C 2p": 93, "O 2p": 6, "the rest": 1}, "shares_of_the_lowest_empty_state_percent": {"O 2p": 42, "C 2p": 28, "N 2p": 25, "H 1s": 1, "the rest": 3}}, "structure": {"cell": {"a": 6.177, "b": 7.755, "c": 16.218, "beta": 90.74}, "sites": [["C", "4e", 0.0855, 0.1993, 0.3914], ["C", "4e", 0.0944, 0.7456, 0.4527], ["C", "4e", 0.1134, 0.1919, 0.0286], ["C", "4e", 0.1234, 0.6449, 0.0904], ["C", "4e", 0.2065, 0.2179, 0.952], ["C", "4e", 0.2145, 0.6708, 0.0134], ["C", "4e", 0.3535, 0.7106, 0.2352], ["H", "4e", 0.1518, 0.1773, 0.3307], ["H", "4e", 0.1597, 0.7233, 0.3923], ["H", "4e", 0.2069, 0.7257, 0.7563], ["H", "4e", 0.3679, 0.1706, 0.9406], ["H", "4e", 0.3758, 0.6251, 0.0002], ["H", "4e", 0.4544, 0.6984, 0.7019], ["H", "4e", 0.4436, 0.6525, 0.2865], ["O", "4e", 0.1417, 0.0779, 0.7118], ["O", "4e", 0.1448, 0.0557, 0.1547], ["O", "4e", 0.4327, 0.078, 0.0807], ["O", "4e", 0.4732, 0.0266, 0.6301], ["N", "4e", 0.2388, 0.1022, 0.0927], ["S", "4e", 0.2802, 0.5407, 0.1684]], "relaxed_in": "r²SCAN+rVV10", "starting_structure": "a measured one from the Crystallography Open Database"}, "ground_state": {"method": "r²SCAN+rVV10", "program": "our DFT code", "energy_above_hull_meV_per_atom": 403, "magnetic_order": "none"}, "notes_on_the_results": {"notes": ["What a shell has below the lowest energy that is counted, as in the 2s bands of N, O and F, is left out, so its count can be short. That limit may run through a band here, so the marks and centres of S 3p may depend on it.", "The remaining notes are on the crystal's structure and ground state.", "Its volume ends 8% smaller than in the measured structure from which it began. The calculation leaves out thermal and zero-point expansion."]}, "run_times": {"this_property": ["Our DFT code, r²SCAN+rVV10 single point with density of states (80 atoms, 48 k-points, 252-point k-mesh for the density of states): 1.8 min on 16 vCPUs (AMD EPYC)."]}}